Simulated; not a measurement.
{"formula": "Au3SnP7", "space_group": "P2_1/m", "property": "point defect", "of": {"defect": "O on P's site", "site": ["P", "4f", 0.2812, 0.0917, 0.195]}, "method": {"name": "HSE06 supercell at one k-point, with the atoms held where r²SCAN left them after a search in PBEsol, and corrected for its size", "program": "VASP 6.6.1, with our DFT code for the band gap and the permittivities, and pydefect 0.10.1 for the correction"}, "notes": ["Only the nearest neighbours are listed, so longer bonds may be left out."], "caution": "Some of these results are doubtful; see the notes after them.", "structure": {"cell": {"a": 6.331, "b": 11.06, "c": 6.449, "beta": 108.72}, "sites": [["Au", "2e", 0.0715, 0.25, 0.3157], ["Au", "4f", 0.3146, 0.6, 0.6881], ["Sn", "2e", 0.69, 0.25, 0.9585], ["P", "2e", 0.2635, 0.25, 0.7146], ["P", "4f", 0.1653, 0.0788, 0.8337], ["P", "4f", 0.2004, 0.5882, 0.2908], ["P", "4f", 0.2812, 0.0917, 0.195]], "relaxed_in": "r²SCAN", "starting_structure": "a calculated one from the Materials Project"}, "values": {"host_band_gap_eV": 0.47, "stable_charges": [1, -1], "further_charges_may_be_stable": true, "transition_levels": [{"charges": "+1/-1", "above_valence_band_eV": 0.36, "below_conduction_band_eV": 0.11}]}, "ground_state": {"method": "r²SCAN", "program": "our DFT code", "energy_above_hull_meV_per_atom": 0, "magnetic_order": "none"}, "notes_on_the_results": {"notes": ["Charges from +1 to −1 were calculated, in a supercell of 66 atoms whose images lie 10.4 Å apart. There, at one mean-value k-point, away from Γ, VASP relaxed 13 defect structures with PBEsol, and then, with r²SCAN, the best at each charge that the defect held. A relaxation stops, often at its first step in the second functional, once it is predicted to gain under 4 meV more in the first or 8 meV in the second, and that gain is counted. One that runs out of steps may have up to 50 meV left. The size correction (after Kumagai and Oba) uses a static permittivity of 16.7 to 19.2 by axis, from our DFT code's perturbation theory with r²SCAN. That functional gives this crystal a direct gap of only 0.41 eV, so the permittivity is a rough one, from a coarse k-mesh that avoids the points of high symmetry. Of three sites it is on the one that is lowest at a charge of +1, by 0.32 and 0.46 eV in PBEsol. Its other charges were started only there, and on another site its levels may differ. Of the four sites that P has, only three were calculated.", "VASP then ran HSE06 on three of the defect's structures and on the perfect cell, with the atoms held. Those are the states that were stable in r²SCAN or might become so, and the hybrid hasn't tested any other charge. The valence-band top is the perfect cell's highest level, moved by r²SCAN's step from its k-point to the true top, and the gap of 0.5 eV is HSE06's by our DFT code. These values leave out spin–orbit coupling, which widens the ground state's gap by 0.02 eV.", "As the Fermi level rises through the gap, the defect's charge goes from +1 to −1. (+1/−1) lies 0.36 eV above the valence-band top and 0.11 eV below the conduction-band bottom. It takes more than one electron at once, but there the charge 0 lies 0.10 eV higher by a hydrogen-like estimate, so near that a negative U isn't shown.", "Counting from the valence-band top, the study from r²SCAN's energies, in the same gap, has (+1/−1) at 0.26 eV.", "At a charge of +1, it has 2 P at 1.69 Å, where P had 2 P at 2.20 Å and 2 Au at 2.43 to 2.47 Å (of which 2 Au are now 3.09 to 3.23 Å away), and lies 0.7 Å off the site. At a charge of −1, it has 1 P at 1.53 Å, where P had 2 P at 2.20 Å and 2 Au at 2.43 to 2.47 Å (of which 2 Au are now 2.64 to 2.88 Å away and 1 P is now 2.79 Å away), and lies 0.9 Å off the site.", "The level (+1/−1) lies so near the conduction-band bottom that the charge −1 may not be stable.", "The remaining notes are on the crystal's structure and ground state.", "In r²SCAN, a gap as narrow as this crystal's is often half the real one, or less."], "on_the_method": {"known_error": "Twenty donors' levels were 0.13 eV from measured ones on average, but the eight deeper than 0.1 eV were 0.3 off and the worst 1.2."}}, "run_times": {"this_property": ["Our DFT code, r²SCAN single point (22 atoms, 24 k-points): 18 s on 4 vCPUs (AMD EPYC).", "Our DFT code, HSE06 single point with band energies, 3 runs (22 atoms, 40 k-points): from 3.0 min (bands at 4 k-points) to 4.3 min (bands at 10 k-points) on 32 vCPUs (AMD EPYC), summing to 12 min.", "Our DFT code, r²SCAN single point with band energies (22 atoms, 48 k-points, bands at 4 k-points): 10 s on 16 vCPUs (AMD EPYC).", "Our DFT code, r²SCAN DFPT permittivity and Born charges with their ground state (22 atoms, 18 k-points): 3.5 min on 16 vCPUs (AMD EPYC).", "Our DFT code, r²SCAN DFPT Γ-point phonons with their ground state (22 atoms, 18 k-points): 26 min on 16 vCPUs (AMD EPYC).", "pydefect, finite-size charge corrections, 14 runs: 2 to 3 s each on 4 vCPUs, summing to 29 s.", "Its runs, timed or not, include those on the perfect crystal, and the semilocal search for the defect's structures."]}}